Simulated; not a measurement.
{"formula": "MnV2O4", "space_group": "P2_1/c", "property": "relaxed structure and formation energy", "method": {"name": "r²SCAN+U (U = 1.7 eV on Mn and 1 eV on V)", "program": "dft", "known_error": "On oxides and halides with a U in our tests, it missed measured formation enthalpies by 0.03 eV per atom and volumes by 1% on average. Its competing phases and elements may have used any of our builds. Put on one zero, their energies agreed within 0.13 meV per atom in nine of ten, but about one magnetic run in fifty ended in another state."}, "notes": ["The hull is built from a list of measured and predicted phases of these elements, in the same method. Most of those were relaxed by a learned potential and then loosely by DFT, which in a few left the potential's cell as it was.", "The energies of the metals with a U, and of O₂, F₂ and Cl₂, each have a shift that is fitted to measured formation enthalpies.", "A label such as V1 counts that element's sites, in the structure's order.", "The formation energy is relative to Mn's fitted energy, V's fitted energy and O₂'s fitted energy.", "Its gap is called direct or indirect in the zone of the magnetic cell, which is twice as large as the crystal's primitive cell and folds its bands.", "In our tests on oxides, the gap in r²SCAN with a U missed measured ones by 0.5 eV on average, and was about as often too wide as too narrow.", "r²SCAN+U can choose the wrong magnetic order, or give one to a crystal that really has none.", "With a U, an order of the d orbitals can distort a crystal far more than it really does."], "caution": "Some of these results are doubtful; see the notes after them.", "structure": {"cell": {"a": 2.944, "b": 9.126, "c": 10.82, "beta": 104.11}, "sites": [["Mn", "4e", 0.1141, 0.2469, 0.3505], ["V", "4e", 0.1471, 0.5625, 0.3831], ["V", "4e", 0.3547, 0.0887, 0.6035], ["O", "4e", 0.0233, 0.5348, 0.7807], ["O", "4e", 0.2941, 0.6185, 0.0342], ["O", "4e", 0.3049, 0.5899, 0.5706], ["O", "4e", 0.4239, 0.2056, 0.1713]], "relaxed_in": "r²SCAN+U (U = 1.7 eV on Mn and 1 eV on V)", "before_relaxation": {"source": "a calculated one from the Materials Project", "space_group": "Pnma", "cell": {"a": 9.263, "b": 3.007, "c": 10.71}, "sites": [["Mn", "4c", 0.2483, 0.25, 0.1495], ["V", "4c", 0.0663, 0.25, 0.3822], ["V", "4c", 0.0842, 0.25, 0.8959], ["O", "4c", 0.0863, 0.25, 0.5724], ["O", "4c", 0.2922, 0.25, 0.8245], ["O", "4c", 0.377, 0.25, 0.5272], ["O", "4c", 0.4742, 0.25, 0.2835]]}}, "values": {"formation_energy_eV_per_atom": -2.352, "energy_above_hull_meV_per_atom": 67, "band_gap_eV": 1.17, "gap_is_direct": false, "least_direct_gap_eV": 1.24, "density_g_per_cm3": 5.2, "volume_Å3_per_atom": 10.07, "magnetic_order": "antiferromagnetic", "kind_of_order_is_decided_in_this_method": true, "net_moment_μB_per_formula_unit": 0.0, "dimensions_of_bonding": 3, "is_polar": false, "nearest_neighbours_Å": {"V–O": 1.93, "Mn–O": 2.21}, "neighbours": {"Mn": "8 O at 2.21 to 2.67 Å, 3 V (1 at 2.90, 1 at 2.98 and 1 at 3.02 Å) and 2 Mn at 2.94 Å", "V1 and V2": "6 O at 1.93 to 2.13 Å [VO₆ octahedron, uneven bonds, angles 81 to 102°]", "O1": "3 V (1 at 1.93, 1 at 1.94 and 1 at 2.01 Å) and 2 Mn at 2.42 and 2.67 Å", "O2 and O3": "3 V at 1.98 to 2.13 Å and 2 Mn at 2.21 to 2.27 Å", "O4": "3 V (1 at 2.00, 1 at 2.01 and 1 at 2.10 Å) and 2 Mn at 2.36 and 2.47 Å"}, "shortest_distances_of_other_pairs_Å": {"V–V": 2.94}, "lowest_mixture_of_other_formulas": [{"formula": "V2O3", "space_group": "C2/c", "share_of_atoms": 0.714, "formation_energy_eV_per_atom": -2.517, "structure_is_from": "the Materials Project"}, {"formula": "MnO", "space_group": "Fm-3m", "share_of_atoms": 0.286, "formation_energy_eV_per_atom": -1.97, "structure_is_from": "the Materials Project"}], "energy_above_that_mixture_meV_per_atom": 9}, "measured": ["Measured on MnV2O4 (cubic spinel, Fd-3m): density 4.76 g/cm³ (pycnometry).", "Measured on MnV2O4 (spinel, Fd-3m): saturation moment per atom 0.293 μB.", "Measured on MnV2O4 (spinel, Fd-3m): saturation moment per atom 0.3 μB.", "Measured on MnV2O4 (Fd-3m): volume 11.04 Å³/atom (diffraction)."], "notes_on_the_results": {"notes": ["DFT reaches this structure both by itself and after a learned potential has taken the relaxation's first steps. No distortion of lower symmetry was looked for, except any that an order of spins or orbitals brings, so the crystal may be unstable against one.", "The crystal's relaxation began in space group Pnma with 28 atoms in the primitive cell, and didn't keep that symmetry.", "Through its 8 O, Mn shares faces with 2 Mn and 2 V, edges with 5 V, and corners with 2 Mn and 8 V. Through its 6 O, V1 shares faces with 2 Mn, edges with 4 V, and corners with 6 Mn and 4 V (V–O–V 118 to 133°). Through its 6 O, V2 shares edges with 5 Mn and 4 V, and corners with 2 Mn and 4 V (V–O–V 118 to 133°).", "The crystal lies 67 meV per atom above another structure of this formula, one from the Materials Project in space group I4_1/a. That structure has a formation energy of −2.418 eV per atom and 11.2 Å³ per atom, and is listed with 14 atoms in its primitive cell. On its own mesh of k-points, that structure's gap is 1.4 eV in r²SCAN+U (a full calculation may find another magnetic order, and a gap that differs by about 1 eV).", "Occupations of the d shells' natural orbitals, out of 1 for each spin, with U = 1.7 eV on Mn and 1 eV on V: Mn, majority 1.00, 0.99 × 4 and minority 0.07 × 2, 0.06, 0.05, 0.04; V1, majority 0.98, 0.97, 0.28, 0.23, 0.16 and minority 0.23, 0.19, 0.12, 0.09, 0.08; V2, majority 0.98, 0.97, 0.29, 0.22, 0.15 and minority 0.23, 0.21, 0.10, 0.08, 0.07.", "The electrons with a U may settle in several states, and this is the lowest that a search found in this cell. The orbitals with a U have less symmetry than the starting structure, and the atoms were free to follow."]}, "run_times": {"relaxation_and_ground_state": ["The learned potential PET-OMat, first guess at the structure, which DFT may not use (28 atoms): 7 s on 4 vCPUs (AMD EPYC).", "r²SCAN+U single point, 4 runs (28 atoms, spin-polarised): from 40 s (40 k-points) to 58 s (32 k-points) on 4 vCPUs (Intel Xeon), summing to 3.4 min.", "r²SCAN+U single point, 87 runs (spin-polarised): from 9 s to 3.6 min (both of those: 28 atoms, 84 k-points, light settings) on 16 vCPUs, summing to 71 min.", "r²SCAN+U search for the lowest filling of the orbitals, 4 runs (spin-polarised, light settings): from 70 s (56 atoms, 6 k-points) to 12 min (28 atoms, 10 k-points) on 4 vCPUs (Intel Xeon), summing to 26 min.", "r²SCAN+U relaxation, 11 runs (spin-polarised): from 11 s (28 atoms, 32 k-points, 5 steps) to 4.1 min (56 atoms, 24 k-points, 15 steps) on 16 vCPUs, summing to 18 min.", "r²SCAN+U single point with band energies, 3 runs (56 atoms, 80 k-points, spin-polarised): from 32 s (bands at 20 k-points) to 2.4 min (bands at 69 k-points) on 16 vCPUs, summing to 4.5 min.", "Together these used 27 vCPU-hours."]}}